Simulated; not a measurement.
{"formula": "Ca2LaRh2", "space_group": "Immm", "property": "plasma frequency and Fermi velocity", "method": {"name": "r²SCAN", "program": "The DFT code and BoltzTraP2 26.3.1", "known_error": "In our tests on 28 metals, its plasma frequencies missed the measured ones by 13% in the median and were mostly too high, most of all in the magnets Fe and FeSn, at 1.7 and 2.6 times the measured."}, "notes": ["BoltzTraP2 interpolated the bands from 283 irreducible k-points. The sums over the Fermi surface are at 300 K, without spin–orbit coupling. The plasma frequency is Drude's, unscreened. All electrons are taken to have one mean free path λ, which isn't calculated. Correlations that make electrons heavier are left out."], "structure": {"cell": {"a": 4.238, "b": 6.169, "c": 9.49}, "sites": [["Ca", "4i", 0, 0, 0.308], ["La", "2b", 0, 0.5, 0.5], ["Rh", "4g", 0, 0.2801, 0]], "relaxed_in": "r²SCAN", "starting_structure": "a calculated one from the Alexandria database"}, "values": {"plasma_frequency_eV": 3.23, "rms_fermi_velocity_1e5_m_per_s": 4.67, "resistivity_times_mean_free_path_1e-16_ohm_m2": 23.7, "lowest_plasma_frequency_eV": 2.54, "highest_plasma_frequency_eV": 3.97, "resistivity_times_mean_free_path_along_best_axis_1e-16_ohm_m2": 18.5, "resistivity_times_mean_free_path_along_worst_axis_1e-16_ohm_m2": 37.0}, "ground_state": {"method": "r²SCAN", "program": "dft", "energy_above_hull_meV_per_atom": 37, "magnetic_order": "none"}, "notes_on_the_results": {"notes": ["The plasma frequency is 3.97 eV along b, 3.03 along a and 2.54 along c, with a root mean square of 3.23. On their own k-mesh, these sums have 0.46 states per eV and atom at the Fermi level.", "The resistivity times λ is 18.5 × 10⁻¹⁶ Ω m² along b, 22.0 along a and 37.0 along c, with a harmonic mean of 23.7."]}, "run_times": {"this_property": ["r²SCAN single point with band energies, 2 runs (5 atoms, 432 k-points): 16 s (bands at 106 k-points) and 17 s (bands at 283 k-points) on 4 vCPUs (AMD EPYC).", "r²SCAN single point with band energies (5 atoms, 432 k-points, bands at 320 k-points): 10 s on 16 vCPUs (AMD EPYC).", "BoltzTraP2, band interpolation and Boltzmann transport, 2 runs (5 atoms, 4 bands): 6 s (106 irreducible k-points) and 6 s (283 irreducible k-points) on 4 vCPUs (AMD EPYC).", "Together these used 5.7 vCPU-minutes."]}}